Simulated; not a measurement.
{"formula": "CdZnSe2", "space_group": "I-42d", "property": "point defect", "of": {"defect": "Zn vacancy"}, "method": {"name": "r²SCAN+rVV10 supercell at one k-point, searched from several starting structures in PBEsol, corrected for its size, and set against HSE06's band edges", "program": "VASP 6.6.1, with our DFT code for the band edges and the permittivity, and pydefect 0.10.1 for the correction", "known_error": "This sort of defect wasn't checked systematically, but donors' levels deeper than 0.1 eV were 0.4 eV from measured ones on average, and anion vacancies' 0.6 eV, and localised holes were up to 0.8 eV too deep; formation energies were 0.5 eV off for Schottky and Frenkel pairs, nearly all in halides, and a like calculation of neutral oxygen vacancies was 0.8 eV off."}, "notes": ["Charges from +4 to −2 were calculated, in a supercell of 48 atoms whose images lie 11.0 Å apart. There, at one mean-value k-point, away from Γ, VASP relaxed 31 defect structures with PBEsol, and then, with r²SCAN+rVV10, the best at each charge that the defect held. A relaxation stops, often at its first step in the second functional, once it is predicted to gain under 4 meV more in the first or 8 meV in the second, and that gain is counted. One that runs out of steps may have up to 50 meV left. The size correction (after Kumagai and Oba) uses a static permittivity of 9.7.", "At a charge of 0 or above, the vacancy's holes can bond the anions around it in many ways. So further starting structures brought those anions together, or moved one towards the empty site. The most promising new structures, if any, were also relaxed in r²SCAN+rVV10, and count where it finds them clearly lower. A still lower one isn't ruled out.", "Only the nearest neighbours are listed, so longer bonds may be left out.", "The remaining notes are on the crystal's structure and ground state.", "The gap in r²SCAN+rVV10 is typically 20 to 30% too narrow, by our tests."], "caution": "Some of these results are doubtful; see the notes after them.", "values": {"host_band_gap_eV": 1.9, "stable_charges": [2, -1, -2], "further_charges_may_be_stable": true, "transition_levels": [{"charges": "+2/-1", "above_valence_band_eV": null, "below_conduction_band_eV": null}, {"charges": "-1/-2", "above_valence_band_eV": 0.89, "below_conduction_band_eV": 1.02, "kind": "hole localised at the defect"}], "formation_energy_with_fermi_level_at_valence_band_top_eV": {"+3": 1.98, "+2": 1.71, "0": 2.22, "-1": 2.46, "-2": 3.35}, "formation_energy_with_fermi_level_in_mid_gap_eV": 1.45, "growth_for_these_energies": {"favours_the_defect": "most", "chemical_potentials_from_elements_at_0_K_eV": {"Zn": -1.66}, "in_equilibrium_with": ["elemental Se", "solid ZnSe from the Materials Project"]}, "opposite_growth": {"chemical_potentials_from_elements_at_0_K_eV": {"Zn": -0.2}, "in_equilibrium_with": ["elemental Cd", "solid CdSe from the Materials Project", "solid ZnSe from the Materials Project"], "adds_to_formation_energy_eV": 1.45}, "unpaired_electrons": {"+2": 0, "-1": 1, "-2": 0}, "capture_of_a_carrier": {"charge_before": -1, "captures": "electron", "zero_phonon_line_eV": 1.02, "relaxation_energy_eV": 0.39, "mean_phonon_energy_meV": 15, "huang_rhys_factor": 26.2, "classical_barrier_to_nonradiative_capture_eV": 0.25, "emission_peak_if_radiative_eV": 0.63, "emission_width_at_300_K_eV": 0.34}}, "structure": {"cell": {"a": 5.895, "c": 11.604}, "sites": [["Cd", "4a", 0, 0, 0], ["Zn", "4b", 0, 0, 0.5], ["Se", "8d", 0.278, 0.25, 0.125]], "relaxed_in": "r²SCAN+rVV10", "starting_structure": "a calculated one from the Alexandria database"}, "ground_state": {"method": "r²SCAN+rVV10", "program": "our DFT code", "energy_above_hull_meV_per_atom": 4, "magnetic_order": "none"}, "notes_on_the_results": {"notes": ["Aligned by the mean electrostatic potential, HSE06's valence-band top lies 0.30 eV below r²SCAN+rVV10's, and its conduction-band bottom 0.25 eV above r²SCAN+rVV10's, whose gap is 1.35 eV with the supercell's settings. Unless it is said below, a deep level stays put while those edges move, so its depth changes by that edge's shift.", "The level (+2/−1) isn't settled, since if the localised hole comes out too deep, it comes out too near the valence band. The crossing (+2/−2) doesn't depend on that, and lies 0.41 eV above the valence-band top. At the level (−1/−2) the hole is localised on a single Se (one with 2 Cd and 1 Zn neighbours). Its energy is taken from the orbital that it empties, in the distorted cell with that orbital filled, since r²SCAN would spread it out, and moves with the valence-band top from r²SCAN to HSE06.", "At a charge of −2, its 4 nearest Se (at first 2.45 Å away) move about 0.15 Å inwards. At a charge of +2, one Se atom nearby moves 1.9 Å towards the site, and then has 2 Se at 2.40 Å. At a charge of −1 the defect has the localised hole. 55% of its orbital is on one Se, with 8% on another Se nearby. The first Se's bond to Zn, of 2.40 Å, lengthens by 0.07 Å, and its 2 bonds to Cd, of 2.59 Å, lengthen by 0.06 Å. The Se moves 0.36 Å relative to those neighbours.", "At a charge of 0 it or the atoms near it can rearrange, but the best such structure that was found misses being stable by 0.00 eV where it comes nearest: its 4 nearest Se (at first 2.45 Å away) move by 0.1 to 0.5 Å inwards, and two Se have formed a bond of 2.42 Å.", "These energies put the crystal 4 meV per atom above its competing phases of other formulas, which is within the functional's error, so it is taken as level with them, which narrows the chemical potentials' range or fixes them.", "At a charge of −1 the defect can capture an electron from the conduction-band bottom, which frees 1.02 eV. The atoms then move, by 5.3 amu^½ Å in mass-weighted distance, and give 0.39 eV to phonons, so the emission peaks at 0.63 eV. Of that relaxation, 0.10 eV is the correction for the cell's size, mostly for the ions' polarisation beyond it. The motion and its forces are only those within the cell. By the forces that set off that motion, the phonons' mean energy is 15 meV, and so the Huang–Rhys factor is 26. That makes the band 0.18 eV wide at half its height in the cold, and 0.34 eV at 300 K. The two states' parabolas cross 0.25 eV up, which is the classical barrier to capture without light. Any error in HSE06's gap passes into these energies. Stiff modes rule the phonons' mean energy, so the Huang–Rhys factor is a lower bound. In our tests in GaN, this method's emission peaks were 0.15 to 0.9 eV too low.", "These numbers aren't settled, and are only for information. Counted from the valence-band top, the runs put the level (+2/−1) at 0.25 eV.", "With the Fermi level less than 0.23 eV below the conduction-band bottom its energy is below zero, so it would form until it had pushed the Fermi level back."]}, "run_times": {"this_property": ["Our DFT code, r²SCAN single point, 2 runs (8 atoms): 6 s (75 k-points) and 8 s (200 k-points) on 4 vCPUs (AMD EPYC).", "Our DFT code, r²SCAN single point with band energies, 3 runs (8 atoms): from 6 s (75 k-points, bands at 3 k-points) to 10 s (5×5×5 k-mesh, bands at 4 k-points) on 4 vCPUs (AMD EPYC), summing to 26 s.", "Our DFT code, HSE06 single point (8 atoms, 75 k-points): 26 s on 16 vCPUs (AMD EPYC).", "Our DFT code, r²SCAN DFPT Γ-point phonons, permittivity and Born charges with their ground state (8 atoms, 147 k-points, further k-points of its own for the field's response): 54 s on 16 vCPUs (AMD EPYC).", "pydefect, finite-size charge corrections, 38 runs: 2 to 3 s each on 4 vCPUs (AMD EPYC), summing to 80 s.", "Its runs, timed or not, include those on the perfect crystal, and any on an element, but not those behind its hull of competing phases."]}}